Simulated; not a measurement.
{"formula": "Mo3B2", "space_group": "P4/mbm", "property": "pair of antisites", "of": {"defect": "B and Mo on each other's sites", "charge": 0}, "method": {"name": "r²SCAN supercell, relaxed in a fixed cell", "program": "dft", "known_error": "It wasn't checked against measurement; in seven tests a larger cell changed it by up to 0.34 eV, and may change it by more where the two atoms aren't neighbours or leave their sites."}, "notes": ["Two nearby atoms of unlike elements, from among B and Mo, were exchanged in a supercell of 80 atoms that repeats every 10.6 Å, and all atoms were relaxed in the fixed cell.", "An element's sites are numbered in the order in which the structure lists them."], "values": {"energy_to_exchange_two_nearby_atoms_eV": 7.04}, "structure": {"cell": {"a": 6.01, "c": 3.145}, "sites": [["Mo", "2a", 0, 0, 0], ["Mo", "4h", 0.1729, 0.6729, 0.5], ["B", "4g", 0.3877, 0.8877, 0]], "relaxed_in": "r²SCAN", "starting_structure": "a calculated one from the Materials Project"}, "ground_state": {"method": "r²SCAN", "program": "dft", "energy_above_hull_meV_per_atom": 21, "magnetic_order": "none"}, "notes_on_the_results": {"notes": ["The cheapest pair that stays exchanged is B–Mo1 (3.74 Å), whose exchange takes 7.04 eV.", "The mean distance to the atoms that were nearest to each site goes from 1.91 to 2.25 Å with Mo on B's site (1 B) and from 2.43 to 2.42 Å with B on Mo1's site (4 B, which end at 1.93 to 3.00 Å). The distances that shorten by 0.4 Å or more, to under 3.6 Å, are 2 B–Mo from 2.72 to 2.29 Å, 1 B–Mo from 3.15 to 2.53 Å, 2 B–B from 2.43 to 1.94 Å, 1 Mo–Mo from 3.97 to 3.54 Å and 1 B–B from 3.74 to 3.16 Å.", "The final run's finer k-points raised the swap's energy by 0.14 eV, which is included. A learned potential (PET-OMat) gave DFT its first guesses. It also pushed the atoms around this pair to look for other minima, and the lowest that it reached in that way led DFT to the form that counts. Also relaxed: B–Mo1 (3.74 Å) from its first guess, 0.20 eV higher; B–Mo2 (4.59 Å), 0.35 eV higher; B–Mo1 (3.97 Å), 0.37 eV higher; B–Mo2 (4.56 Å), 0.62 eV higher; B–Mo2 (4.05 Å), 0.80 eV higher. That comparison is only on the relaxation's coarser k-points. B–Mo2 (2.35 Å), B–Mo1 (2.43 Å) and B–Mo2 (2.41 Å) don't count, since on relaxing one of the two atoms goes back to its own site."]}, "run_times": {"this_property": ["The learned potential PET-OMat, relaxations of a supercell with an antisite pair, 2 runs (80 atoms): 37 s (3 defect positions) and 73 s (5 defect positions) on 16 vCPUs (AMD EPYC).", "r²SCAN relaxation in a fixed cell, 11 runs (80 atoms, 3×3×3 k-mesh): from 89 s (5 steps) to 4.8 min (12 steps) on 16 vCPUs (AMD EPYC), summing to 30 min.", "r²SCAN single point, 21 runs (80 atoms): from 87 s (3×3×3 k-mesh, spin-polarised) to 5.9 min (192 k-points) on 16 vCPUs (AMD EPYC), summing to 53 min.", "r²SCAN single point, 2 runs (10 atoms): 7 s (216 k-points) and 17 s (1,536 k-points) on 4 vCPUs (AMD EPYC).", "Together these used 23 vCPU-hours.", "Its runs, timed or not, include those on the perfect crystal."]}}